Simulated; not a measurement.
{"formula": "C13H15CuN3O6S", "space_group": "P-1", "property": "Bader charges", "method": {"name": "r²SCAN+rVV10, with Bader's analysis of the density", "program": "our DFT code", "known_error": "In our tests on over 100 crystals, our DFT code's and VASP's mean charges of an element differed by 0.01 e in the median, and by about 0.3 e at most, in perchlorates, where our DFT code's match a calculation with all the electrons."}, "notes": ["Sites are numbered by element in the order of the structure's list, and are given only where an element's atoms differ by 0.05 e or more.", "A Bader charge is not an oxidation state: in a salt it's usually smaller, and in an alloy it also counts how the atoms share the space.", "Our own script averages the atoms' charges, and gives any maximum of the density on a bond between two like atoms of a non-metal or metalloid to those atoms.", "The remaining notes are on the crystal's structure and ground state.", "r²SCAN binds monovalent Cu in oxides too weakly against divalent Cu and the metal, by about 0.1 eV for each Cu atom in our test against measurement. So it makes Cu₂O unstable against CuO and Cu, though the real one is stable.", "Without a U, the gap in r²SCAN+rVV10 of a compound with moments on an open d shell can be several times too narrow.", "r²SCAN+rVV10 can choose the wrong magnetic order, or give one to a crystal that really has none."], "caution": "The crystal's structure or ground state is in some doubt; see the notes after the results.", "values": {"mean_charges_e": {"N": -1.26, "H": 0.22, "Cu": 1.16, "C": 0.3, "O": -1.34, "S": 3.37}, "charges_of_unlike_sites_e": {"N1": -1.13, "N2": -1.32, "N3": -1.31, "H1": 0.46, "H2": 0.07, "H3": 0.1, "H4": 0.12, "H5": 0.12, "H6": 0.45, "H7": 0.13, "H8": 0.11, "H9": 0.13, "H10": 0.11, "H11": 0.64, "H12": 0.1, "H13": 0.07, "H14": 0.62, "H15": 0.09, "C1": -0.01, "C2": 0.53, "C3": 0.33, "C4": -0.02, "C5": 1.75, "C6": -0.02, "C7": 0.5, "C8": 0.52, "C9": 0.53, "C10": -0.01, "C11": -0.15, "C12": -0.02, "C13": -0.02, "O1": -1.41, "O2": -1.42, "O3": -1.28, "O4": -1.22, "O5": -1.42, "O6": -1.27}, "mean_basin_volumes_Å3": {"N": 12.7, "H": 4.7, "Cu": 10.4, "C": 9.2, "O": 17.6, "S": 5.1}}, "structure": {"cell": {"a": 6.817, "b": 9.433, "c": 11.304, "alpha": 80.96, "beta": 80.84, "gamma": 86.3}, "sites": [["N", "2i", 0.1544, 0.2399, 0.4245], ["N", "2i", 0.1912, 0.3511, 0.1558], ["N", "2i", 0.2648, 0.6032, 0.1975], ["H", "2i", 0.0165, 0.2036, 0.4238], ["H", "2i", 0.0404, 0.2351, 0.6105], ["H", "2i", 0.0892, 0.074, 0.0278], ["H", "2i", 0.1057, 0.1445, 0.2264], ["H", "2i", 0.1694, 0.253, 0.8403], ["H", "2i", 0.253, 0.1596, 0.3997], ["H", "2i", 0.2629, 0.497, 0.8612], ["H", "2i", 0.2845, 0.7299, 0.3263], ["H", "2i", 0.333, 0.697, 0.8946], ["H", "2i", 0.3624, 0.9497, 0.1767], ["H", "2i", 0.3523, 0.5933, 0.6704], ["H", "2i", 0.3822, 0.9312, 0.9532], ["H", "2i", 0.3999, 0.2303, 0.6643], ["H", "2i", 0.4296, 0.7424, 0.6912], ["H", "2i", 0.4777, 0.1691, 0.5227], ["Cu", "2i", 0.2181, 0.4204, 0.3085], ["C", "2i", 0.1341, 0.1805, 0.0321], ["C", "2i", 0.1428, 0.2197, 0.1442], ["C", "2i", 0.1756, 0.2651, 0.5478], ["C", "2i", 0.1779, 0.2805, 0.9287], ["C", "2i", 0.1986, 0.4251, 0.5515], ["C", "2i", 0.2284, 0.417, 0.9404], ["C", "2i", 0.2333, 0.4494, 0.0557], ["C", "2i", 0.2769, 0.5916, 0.0794], ["C", "2i", 0.2955, 0.729, 0.2298], ["C", "2i", 0.3218, 0.7083, 0.9893], ["C", "2i", 0.352, 0.1787, 0.5946], ["C", "2i", 0.3387, 0.8504, 0.1452], ["C", "2i", 0.3519, 0.8392, 0.023], ["O", "2i", 0.1518, 0.0226, 0.7777], ["O", "2i", 0.2009, 0.9325, 0.5829], ["O", "2i", 0.1948, 0.4633, 0.652], ["O", "2i", 0.2204, 0.5098, 0.4511], ["O", "2i", 0.4793, 0.9299, 0.6943], ["O", "2i", 0.4469, 0.6384, 0.7087], ["S", "2i", 0.2886, 0.0019, 0.6681]], "relaxed_in": "r²SCAN+rVV10", "starting_structure": "a measured one from the Crystallography Open Database"}, "ground_state": {"method": "r²SCAN+rVV10", "program": "our DFT code", "energy_above_hull_meV_per_atom": 196, "magnetic_order": "ferromagnetic", "kind_of_order_is_decided_in_this_method": false}, "notes_on_the_results": {"notes": ["The remaining notes are on the crystal's structure and ground state.", "Its volume ends 5% smaller than in the measured structure from which it began. The calculation leaves out thermal and zero-point expansion.", "The magnetic order is undecided, since the lowest states are too close to rank with confidence."]}, "run_times": {"this_property": ["Our DFT code, r²SCAN+rVV10 single point with Bader charges (78 atoms, 60 k-points, spin-polarised): 2.7 min on 16 vCPUs (Intel Xeon)."]}}